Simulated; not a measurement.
{"formula": "Ba8NiCu2", "space_group": "C2/m", "property": "electric field gradients and quadrupole couplings", "method": {"name": "r²SCAN+rVV10", "program": "our DFT code", "known_error": "In our tests on 74 crystals, none a known magnet or with a U, 83 quadrupole couplings lay typically 10% from the measured ones, but small ones can be far off, and in four salts with nearly degenerate d orbitals Fe's Mössbauer splittings were mostly 1.6 to 3 times too large."}, "notes": ["The gradients are for atoms at rest. Vzz is the tensor's principal value of largest size. A coupling is the size of eQVzz/h, for the isotope's tabulated quadrupole moment Q (Stone, IAEA, INDC(NDS)-0833, 2021). A site's number counts its element's sites in the structure's order.", "The gradient at Ni is less sure than the known error says. In our repeats of gradients over 0.3 × 10²¹ V/m² that passed our other checks, our DFT code's and VASP's sizes differed by over a quarter at 17 of 48 sites of Ni and 12 of 44 of Ir, against 4% of all others.", "The gradients are those of the magnetic state, whose order, uneven filling of the orbitals or slight distortion can give a site a gradient or an asymmetry that the structure's symmetry forbids. Where it makes a site's atoms differ, the largest is given. An NQR line leaves out the hyperfine field of that order, which would split it.", "The remaining notes are on the crystal's structure and ground state.", "r²SCAN+rVV10 can give a metal moments that are too large, or that the real one lacks, and can choose the wrong order."], "caution": "Some of these results are doubtful; see the notes after them.", "structure": {"cell": {"a": 14.889, "b": 8.488, "c": 8.367, "beta": 91.42}, "sites": [["Ba", "4i", 0.198, 0, 0.8883], ["Ba", "4i", 0.2844, 0, 0.403], ["Ba", "8j", 0.0364, 0.2462, 0.2483], ["Ni", "2a", 0, 0, 0], ["Cu", "4i", 0.079, 0, 0.5402]], "relaxed_in": "r²SCAN+rVV10", "starting_structure": "a calculated one from the Alexandria database"}, "values": {"sites": {"Ba1": {"Vzz_1e21_V_per_m2": -2.2, "asymmetry": 0.39, "isotope": "137Ba", "quadrupole_coupling_size_MHz": 12.5, "highest_NQR_line_MHz": 6.43}, "Ba2": {"Vzz_1e21_V_per_m2": 5.92, "asymmetry": 0.29, "isotope": "137Ba", "quadrupole_coupling_size_MHz": 33.8, "highest_NQR_line_MHz": 17.1}, "Ba3": {"Vzz_1e21_V_per_m2": -2.99, "asymmetry": 0.96, "isotope": "137Ba", "quadrupole_coupling_size_MHz": 17.1, "highest_NQR_line_MHz": 9.76}, "Ni": {"Vzz_1e21_V_per_m2": -1.98, "asymmetry": 0.68, "isotope": "61Ni", "quadrupole_coupling_size_MHz": 7.75, "highest_NQR_line_MHz": 4.17}, "Cu": {"Vzz_1e21_V_per_m2": 3.14, "asymmetry": 0.51, "Vzz_axis": "at 89° to its shortest bond (to Cu)", "isotope": "63Cu", "quadrupole_coupling_size_MHz": 16.7, "highest_NQR_line_MHz": 8.7}}}, "ground_state": {"method": "r²SCAN+rVV10", "program": "our DFT code", "energy_above_hull_meV_per_atom": 67, "magnetic_order": "ferromagnetic", "kind_of_order_is_decided_in_this_method": false}, "notes_on_the_results": {"notes": ["By Löwdin's projections, Cu's d orbitals hold 9.79 electrons, and dxy + dx²−y² − (dxz + dyz)/2 − dz² is +0.01, with z along the axis of Vzz. These counts move charge from anions to cations, so they compare only between sites with like neighbours, and to about 0.03 electron. A positive imbalance makes Vzz more positive, but uneven p orbitals, which aren't counted, often outweigh it.", "At Ba1, Ba2, Ba3 and Ni, a coarser mesh of k-points may change the gradient by up to a quarter, or by 0.04 × 10²¹ V/m² where it is small.", "Where the asymmetry is near 1, Vzz's sign and axis say little.", "The remaining notes are on the crystal's structure and ground state.", "The magnetic order is undecided, since no order with opposed spins was tried."]}, "run_times": {"this_property": ["Our DFT code, r²SCAN+rVV10 single point with electric field gradients, 2 runs (11 atoms, spin-polarised): 3.0 min (180 k-points) and 6.4 min (432 k-points) on 16 vCPUs (AMD EPYC).", "Our DFT code, r²SCAN+rVV10 single point (11 atoms, 180 k-points, spin-polarised): 2.9 min on 16 vCPUs (AMD EPYC).", "Together these used 3.3 vCPU-hours."]}}